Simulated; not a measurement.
{"material": "amorphous Al₀.₆Si₀.₄N₁.₁₃ on Si", "family": "amorphous insulators on silicon, germanium and other cubic channels", "design": {"channel": "Si", "host": "Al", "guest": "Si", "share": 0.4, "nitrogen": 1}, "what": "one cell of amorphous Al₀.₆Si₀.₄N₁.₁₃", "formula": "Al40N76Si27", "method": "Quenched from the melt with the learned potential PET-MAD, which also gave the vibrations, and relaxed with its cell in r²SCAN (our DFT code). The gap with vibrations is from one snapshot, so its difference from the gap at rest is noisy. A gap is at Γ. It passes over one filled level for every 20 anions, and up to as many empty ones that are spread over fewer than ten atoms. The optical permittivity is from r²SCAN in VASP.", "check_against_measurements": {"summary": "This method failed its check, against internal photoemission from one group on 12 channels and photoemission from seven groups on silicon. Between channels, a change in the insulator's conduction edge over the channel's valence edge was 0.68 eV off (root mean square), where 0.5 was allowed and predicting no change gives 0.70. A change of insulator was 0.69 eV off for electrons, against 0.64, and 0.87 for holes, against 0.92. Without silica, both were about twice as far off as predicting no change. Against internal photoemission, the conduction edges of insulators other than silica lay 0.5 eV too low on silicon, on average, and 0.5 eV too high on germanium. Barriers for holes were 0.7 eV too high on average, and Al₂O₃'s and HfO₂'s on silicon 0.9 to 2.3 eV too high. Nine of the alloy channels weren't compared, SiGe among them. The channel's gap, which the barrier for electrons subtracts, is unchecked, as are the density, the permittivity and the bonds.", "properties": {}}, "caveats": ["By our own rule, a cell is partly crystallised if its cations' strongest Bragg peak is over half a perfect crystal's. Glassy ones have 0.15 to 0.4 of it, and some lie between.", "The hybrid's gaps of these glasses can miss those of real films by about 2 eV either way. Silica's is 9.9 eV against a measured 8.9 (Afanas'ev and Stesmans, 2000)."], "quench_ps": 13.8, "partly_crystallised": false, "density_g_cm3": 2.829, "optical_permittivity_zz": 3.959, "gap_ev": {"r2scan": 2.965, "hse06": 3.815, "dielectric_dependent_pbe0": 4.577, "dielectric_dependent_pbe0_with_vibrations": 4.26}, "cations": {"Al": {"anions_around": 4.025, "median_bond_angstrom": 1.894}, "Si": {"anions_around": 3.889, "median_bond_angstrom": 1.742}}, "largest_force_left_ev_angstrom": 0.052, "structure_from_learned_potential": {"lattice_angstrom": [[11.968, 0.0, 0.0], [0.0, 11.968, 0.0], [0.0, 0.0, 11.968]], "sites_fractional": [["Si", 0.9969, 0.023, 0.5204], ["Si", 0.854, 0.0088, 0.0369], ["Al", 0.1793, 0.5393, 0.7265], ["Al", 0.7407, 0.9942, 0.2502], ["N", 0.8455, 0.4329, 0.5562], ["Al", 0.6552, 0.1651, 0.71], ["Al", 0.9861, 0.1441, 0.1877], ["N", 0.0605, 0.0494, 0.6404], ["N", 0.7078, 0.0815, 0.477], ["Al", 0.7706, 0.7345, 0.2915], ["N", 0.7319, 0.0274, 0.6982], ["Al", 0.3568, 0.7011, 0.8337], ["Al", 0.9375, 0.8247, 0.1768], ["Si", 0.9153, 0.8579, 0.4126], ["N", 0.7778, 0.2582, 0.7314], ["Al", 0.1835, 0.5265, 0.9792], ["Al", 0.9108, 0.3692, 0.0293], ["N", 0.7132, 0.0145, 0.0875], ["N", 0.4193, 0.8361, 0.1968], ["Al", 0.9647, 0.3145, 0.5353], ["N", 0.426, 0.3676, 0.5041], ["N", 0.8984, 0.4593, 0.7869], ["Si", 0.5585, 0.3477, 0.4646], ["N", 0.4036, 0.1096, 0.2038], ["Al", 0.9739, 0.14, 0.9132], ["N", 0.507, 0.1383, 0.7607], ["N", 0.4377, 0.8365, 0.4578], ["Si", 0.0565, 0.9709, 0.7557], ["Al", 0.5566, 0.5806, 0.3804], ["N", 0.1285, 0.8478, 0.7307], ["N", 0.9789, 0.1625, 0.4676], ["N", 0.8471, 0.1071, 0.2627], ["Si", 0.2761, 0.1069, 0.2945], ["Al", 0.9321, 0.3776, 0.295], ["N", 0.2551, 0.4901, 0.4188], ["N", 0.14, 0.6569, 0.0787], ["N", 0.6606, 0.4616, 0.7477], ["N", 0.8346, 0.877, 0.2843], ["N", 0.104, 0.8583, 0.9597], ["Si", 0.5852, 0.1535, 0.476], ["N", 0.2592, 0.2042, 0.3964], ["N", 0.6221, 0.7129, 0.3282], ["N", 0.3102, 0.9764, 0.633], ["Al", 0.5858, 0.8507, 0.4075], ["N", 0.8106, 0.3029, 0.3713], ["N", 0.3322, 0.776, 0.9704], ["Si", 0.7029, 0.7388, 0.6126], ["Al", 0.601, 0.6309, 0.9821], ["N", 0.0428, 0.9272, 0.4236], ["N", 0.892, 0.7139, 0.4032], ["Al", 0.3471, 0.2366, 0.5132], ["Al", 0.8321, 0.1516, 0.4127], ["N", 0.4585, 0.5733, 0.2408], ["Si", 0.7878, 0.9763, 0.8168], ["Si", 0.9023, 0.3053, 0.7607], ["Al", 0.7845, 0.2437, 0.2273], ["N", 0.197, 0.6481, 0.8616], ["N", 0.2807, 0.9732, 0.3535], ["N", 0.0523, 0.5991, 0.6729], ["Al", 0.2969, 0.3553, 0.7485], ["Al", 0.1273, 0.1745, 0.7015], ["Al", 0.6347, 0.8855, 0.006], ["N", 0.0735, 0.5794, 0.292], ["Al", 0.6389, 0.3586, 0.0296], ["Si", 0.1914, 0.7471, 0.9743], ["Al", 0.4448, 0.7227, 0.5733], ["N", 0.2773, 0.2209, 0.6655], ["Al", 0.3713, 0.9758, 0.4917], ["N", 0.486, 0.6145, 0.8499], ["N", 0.5636, 0.2423, 0.3648], ["N", 0.6209, 0.2664, 0.5705], ["Al", 0.1386, 0.0038, 0.9901], ["N", 0.2722, 0.9833, 0.0637], ["N", 0.3013, 0.4832, 0.6595], ["Al", 0.341, 0.8319, 0.3291], ["N", 0.6649, 0.2398, 0.1361], ["N", 0.5826, 0.6758, 0.6469], ["Al", 0.5109, 0.2337, 0.2239], ["Al", 0.9066, 0.5591, 0.6541], ["N", 0.8976, 0.6719, 0.1739], ["Al", 0.3551, 0.3205, 0.0182], ["N", 0.9644, 0.2897, 0.8976], ["Al", 0.0651, 0.7098, 0.7752], ["N", 0.4124, 0.3486, 0.8576], ["N", 0.3443, 0.7498, 0.6887], ["N", 0.811, 0.0904, 0.9206], ["N", 0.2568, 0.7112, 0.3036], ["Si", 0.1278, 0.4815, 0.378], ["N", 0.0832, 0.83, 0.2179], ["N", 0.4533, 0.1078, 0.521], ["N", 0.6036, 0.9634, 0.3055], ["N", 0.3256, 0.4814, 0.0285], ["Al", 0.798, 0.7336, 0.831], ["Si", 0.3816, 0.074, 0.0579], ["Al", 0.9772, 0.6254, 0.0398], ["N", 0.5506, 0.4903, 0.0348], ["N", 0.9465, 0.7066, 0.8957], ["N", 0.9298, 0.9286, 0.8174], ["N", 0.3707, 0.1772, 0.9673], ["Si", 0.7633, 0.4788, 0.8539], ["Al", 0.496, 0.9734, 0.207], ["N", 0.0214, 0.4817, 0.9963], ["N", 0.8535, 0.5052, 0.324], ["Si", 0.353, 0.4845, 0.5289], ["Al", 0.3901, 0.1012, 0.6734], ["Al", 0.4428, 0.4848, 0.9151], ["Si", 0.2584, 0.859, 0.68], ["N", 0.7175, 0.8656, 0.8733], ["N", 0.8752, 0.9438, 0.5256], ["N", 0.9266, 0.297, 0.1646], ["Si", 0.9355, 0.6181, 0.3063], ["Si", 0.1444, 0.7017, 0.2225], ["Si", 0.3721, 0.874, 0.0624], ["Si", 0.9662, 0.8433, 0.9327], ["N", 0.708, 0.6163, 0.8723], ["N", 0.4309, 0.3395, 0.1528], ["Si", 0.6017, 0.5919, 0.7618], ["N", 0.1238, 0.109, 0.2579], ["Si", 0.7796, 0.4361, 0.4244], ["N", 0.4879, 0.9688, 0.0407], ["Si", 0.7442, 0.976, 0.5664], ["Si", 0.4398, 0.479, 0.1327], ["N", 0.8166, 0.6915, 0.677], ["Al", 0.7176, 0.3662, 0.6412], ["Al", 0.1289, 0.9481, 0.3054], ["Si", 0.685, 0.146, 0.018], ["N", 0.0184, 0.2897, 0.678], ["N", 0.6049, 0.7492, 0.0716], ["Si", 0.0292, 0.4187, 0.8651], ["N", 0.9895, 0.0729, 0.0524], ["Al", 0.1084, 0.2095, 0.3849], ["N", 0.6388, 0.4632, 0.4336], ["Al", 0.339, 0.5963, 0.3457], ["N", 0.1685, 0.4213, 0.8366], ["Al", 0.5273, 0.72, 0.1979], ["N", 0.6764, 0.8516, 0.5349], ["N", 0.8844, 0.8733, 0.0434], ["N", 0.051, 0.3637, 0.3979], ["N", 0.1044, 0.0796, 0.8474], ["N", 0.6034, 0.2308, 0.9385], ["N", 0.773, 0.4148, 0.981], ["N", 0.4303, 0.5996, 0.476], ["Si", 0.4775, 0.2167, 0.8721]]}, "structure_after_r2scan": {"lattice_angstrom": [[11.767, 0.135, 0.099], [0.135, 12.165, -0.052], [0.099, -0.052, 11.902]], "sites_fractional": [["Si", 0.9976, 0.022, 0.5191], ["Si", 0.8531, 0.0095, 0.0397], ["Al", 0.1804, 0.54, 0.7299], ["Al", 0.7387, 0.9969, 0.2559], ["N", 0.8453, 0.4322, 0.5572], ["Al", 0.6575, 0.1673, 0.7109], ["Al", 0.9867, 0.1433, 0.1866], ["N", 0.0613, 0.0488, 0.6388], ["N", 0.7108, 0.0789, 0.4749], ["Al", 0.7718, 0.7386, 0.2909], ["N", 0.7321, 0.0299, 0.6993], ["Al", 0.3552, 0.6994, 0.8327], ["Al", 0.9374, 0.8259, 0.1774], ["Si", 0.9175, 0.8574, 0.4137], ["N", 0.779, 0.2593, 0.7334], ["Al", 0.1816, 0.5278, 0.9785], ["Al", 0.9091, 0.3704, 0.0311], ["N", 0.7101, 0.0171, 0.0911], ["N", 0.4172, 0.8368, 0.1955], ["Al", 0.9645, 0.3129, 0.5346], ["N", 0.4244, 0.3657, 0.5013], ["N", 0.8996, 0.4574, 0.7867], ["Si", 0.56, 0.3456, 0.4623], ["N", 0.4045, 0.11, 0.2018], ["Al", 0.9715, 0.1416, 0.9138], ["N", 0.5082, 0.1391, 0.7605], ["N", 0.4351, 0.8342, 0.4597], ["Si", 0.0558, 0.9708, 0.7535], ["Al", 0.5577, 0.5801, 0.3778], ["N", 0.128, 0.8474, 0.726], ["N", 0.9795, 0.1614, 0.4672], ["N", 0.8458, 0.1086, 0.2616], ["Si", 0.2787, 0.1058, 0.2951], ["Al", 0.9349, 0.3761, 0.2929], ["N", 0.2538, 0.4934, 0.4227], ["N", 0.1378, 0.6576, 0.0779], ["N", 0.6601, 0.4614, 0.7475], ["N", 0.8343, 0.8791, 0.2881], ["N", 0.1039, 0.8581, 0.9569], ["Si", 0.5862, 0.1528, 0.4755], ["N", 0.2607, 0.2034, 0.3962], ["N", 0.622, 0.7127, 0.3283], ["N", 0.3131, 0.9774, 0.6372], ["Al", 0.585, 0.8497, 0.4092], ["N", 0.8135, 0.3041, 0.3716], ["N", 0.3319, 0.7757, 0.9702], ["Si", 0.7052, 0.7414, 0.613], ["Al", 0.5965, 0.6293, 0.9805], ["N", 0.0445, 0.9287, 0.4192], ["N", 0.893, 0.7152, 0.4032], ["Al", 0.347, 0.2367, 0.5138], ["Al", 0.8328, 0.1539, 0.4121], ["N", 0.4586, 0.5749, 0.2408], ["Si", 0.7863, 0.9757, 0.8169], ["Si", 0.9046, 0.3059, 0.7611], ["Al", 0.7845, 0.2454, 0.2285], ["N", 0.1969, 0.6487, 0.8602], ["N", 0.2837, 0.9744, 0.3532], ["N", 0.0539, 0.5989, 0.6713], ["Al", 0.2968, 0.3546, 0.7487], ["Al", 0.1282, 0.1711, 0.6999], ["Al", 0.6336, 0.8844, 0.0067], ["N", 0.0757, 0.5782, 0.2907], ["Al", 0.6375, 0.3575, 0.0283], ["Si", 0.1899, 0.7464, 0.9743], ["Al", 0.4467, 0.721, 0.5725], ["N", 0.2783, 0.2212, 0.6661], ["Al", 0.373, 0.976, 0.4923], ["N", 0.4841, 0.6114, 0.8496], ["N", 0.5665, 0.2391, 0.3632], ["N", 0.6236, 0.2657, 0.5689], ["Al", 0.1359, 0.0016, 0.9874], ["N", 0.2704, 0.9844, 0.061], ["N", 0.3054, 0.4823, 0.6629], ["Al", 0.3403, 0.8312, 0.3307], ["N", 0.6662, 0.2421, 0.1352], ["N", 0.5859, 0.675, 0.6447], ["Al", 0.5103, 0.234, 0.2226], ["Al", 0.9077, 0.5573, 0.655], ["N", 0.8948, 0.6753, 0.1763], ["Al", 0.3531, 0.3223, 0.0202], ["N", 0.967, 0.2905, 0.8985], ["Al", 0.0639, 0.7122, 0.7701], ["N", 0.4109, 0.3471, 0.8601], ["N", 0.3471, 0.7516, 0.6898], ["N", 0.8094, 0.0895, 0.9226], ["N", 0.2551, 0.7131, 0.3083], ["Si", 0.1277, 0.4804, 0.3777], ["N", 0.0854, 0.8311, 0.2146], ["N", 0.4537, 0.1069, 0.5207], ["N", 0.5992, 0.9614, 0.3085], ["N", 0.3228, 0.4808, 0.0308], ["Al", 0.7965, 0.7331, 0.8315], ["Si", 0.3798, 0.0735, 0.0568], ["Al", 0.9735, 0.6281, 0.04], ["N", 0.5489, 0.4902, 0.0335], ["N", 0.9455, 0.7088, 0.8958], ["N", 0.929, 0.9273, 0.8162], ["N", 0.3683, 0.1789, 0.9706], ["Si", 0.7626, 0.4788, 0.8542], ["Al", 0.4936, 0.9715, 0.2072], ["N", 0.017, 0.4842, 0.9985], ["N", 0.856, 0.5041, 0.3244], ["Si", 0.3545, 0.4843, 0.5299], ["Al", 0.3915, 0.1017, 0.6738], ["Al", 0.4416, 0.4829, 0.9139], ["Si", 0.2617, 0.8608, 0.6808], ["N", 0.716, 0.8663, 0.8716], ["N", 0.8786, 0.9401, 0.5309], ["N", 0.9289, 0.2947, 0.1631], ["Si", 0.9347, 0.6169, 0.3067], ["Si", 0.1451, 0.7025, 0.2229], ["Si", 0.3709, 0.874, 0.0607], ["Si", 0.9646, 0.8438, 0.9316], ["N", 0.7079, 0.6158, 0.8701], ["N", 0.4298, 0.3419, 0.155], ["Si", 0.6024, 0.5915, 0.7597], ["N", 0.1266, 0.1088, 0.2559], ["Si", 0.7809, 0.4358, 0.4248], ["N", 0.4872, 0.9665, 0.0392], ["Si", 0.7446, 0.9759, 0.5673], ["Si", 0.4377, 0.4794, 0.1338], ["N", 0.8193, 0.6925, 0.6774], ["Al", 0.7175, 0.3646, 0.6419], ["Al", 0.1312, 0.9494, 0.2997], ["Si", 0.6846, 0.1457, 0.0196], ["N", 0.0208, 0.2871, 0.6754], ["N", 0.6053, 0.7478, 0.0687], ["Si", 0.0282, 0.4197, 0.8674], ["N", 0.9892, 0.0714, 0.0511], ["Al", 0.1086, 0.2086, 0.3837], ["N", 0.6373, 0.4606, 0.4309], ["Al", 0.3374, 0.5982, 0.3498], ["N", 0.1687, 0.4247, 0.838], ["Al", 0.5271, 0.7201, 0.1971], ["N", 0.675, 0.854, 0.5382], ["N", 0.8832, 0.8757, 0.0454], ["N", 0.0538, 0.3625, 0.3959], ["N", 0.1034, 0.0775, 0.8454], ["N", 0.6019, 0.2291, 0.9403], ["N", 0.7708, 0.4153, 0.9803], ["N", 0.4306, 0.5982, 0.4778], ["Si", 0.4762, 0.2164, 0.873]]}, "run_times": ["r²SCAN and HSE06 on the channel's crystal in our DFT code (8 atoms): 26 s on 16 vCPUs (Intel Xeon).", "melt, quench and vibrations of the glass with PET-MAD, 6 runs (143 atoms): 4,135 to 4,321 s each on 4 vCPUs (AMD EPYC).", "r²SCAN relaxation of the glass in our DFT code, 6 runs (143 atoms): 68 to 460 s each on 16 vCPUs (AMD EPYC).", "levels of the glass in our DFT code, once with HSE06 and twice with dielectric-dependent PBE0, 6 runs (143 atoms): 167 to 442 s each on 16 vCPUs (AMD EPYC, Intel Xeon).", "melt and quench of the insulator on the channel with PET-MAD, 10 runs (263 atoms): 543 to 1,493 s each on 16 vCPUs (AMD EPYC, Intel Xeon).", "r²SCAN relaxation of the stack in our DFT code, 10 runs (263 atoms): 95 to 494 s each on 16 vCPUs (AMD EPYC, Intel Xeon)."]}